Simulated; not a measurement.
{"formula": "LuVO4", "space_group": "I4_1/a", "property": "point defect", "of": {"defect": "Lu on V's site"}, "method": {"name": "HSE06 supercell at one k-point, with the atoms held where r²SCAN left them after a search in PBEsol, and corrected for its size", "program": "VASP 6.6.1, with our DFT code for the band gap and the permittivities, and pydefect 0.10.1 for the correction", "known_error": "This sort of defect wasn't checked systematically, but donors' levels deeper than 0.1 eV were 0.3 eV from measured ones on average, and anion vacancies' 0.5 eV; it binds localised holes less deeply than our study in r²SCAN, by up to 2 eV in the widest gaps."}, "notes": ["Charges from +4 to −2 were calculated, in a supercell of 60 atoms whose images lie 9.6 Å apart. There, at one mean-value k-point, away from Γ, VASP relaxed 27 defect structures with PBEsol, and then, with r²SCAN, the best at each charge that the defect held. A relaxation stops, often at its first step in the second functional, once it is predicted to gain under 4 meV more in the first or 8 meV in the second, and that gain is counted. One that runs out of steps may have up to 50 meV left. The size correction (after Kumagai and Oba) uses a static permittivity of 12.2 to 17.7 by axis.", "Each charge's spin was chosen at a k-point that splits degenerate levels, and in PBEsol unless another came close there, so a higher one may be the true one. Only the nearest neighbours are listed, so longer bonds may be left out.", "In such a compound of V, HSE06's gap may be too wide as well as too narrow, and the levels' depths err with it.", "The remaining notes are on the crystal's structure and ground state.", "A real form can lie above another if it is made at high pressure or temperature. DFT can also misrank two forms, as r²SCAN puts rutile above anatase, and hcp Co above bcc.", "In our tests on thirteen oxides of pentavalent V, the gap in r²SCAN was from 13% narrower than the measured one to 30% wider, and more often wider."], "caution": "Some of these results are doubtful; see the notes after them.", "structure": {"origin_choice": 2, "cell": {"a": 4.97, "c": 10.991}, "sites": [["Lu", "4a", 0, 0.25, 0.125], ["V", "4b", 0, 0.25, 0.625], ["O", "16f", 0.1502, 0.006, 0.2938]], "relaxed_in": "r²SCAN", "starting_structure": "a calculated one from the Materials Project"}, "values": {"host_band_gap_eV": 4.17, "stable_charges": [4, 3, -1, -2], "transition_levels": [{"charges": "+4/+3", "above_valence_band_eV": 0.79, "below_conduction_band_eV": 3.38}, {"charges": "+3/-1", "above_valence_band_eV": 1.24, "below_conduction_band_eV": 2.94}, {"charges": "-1/-2", "above_valence_band_eV": 1.59, "below_conduction_band_eV": 2.58}]}, "ground_state": {"method": "r²SCAN", "program": "our DFT code", "energy_above_hull_meV_per_atom": 21, "magnetic_order": "none"}, "notes_on_the_results": {"notes": ["VASP then ran HSE06 on eight of the defect's structures and on the perfect cell, with the atoms held. Those are the states that were stable in r²SCAN or might become so, and the hybrid hasn't tested any other charge. The valence-band top is the perfect cell's highest level, moved by r²SCAN's step from its k-point to the true top, and the gap of 4.2 eV is HSE06's by our DFT code.", "As the Fermi level rises through the gap, the defect's charge goes from +4 to +3, then −1, then −2. (+4/+3) lies 0.79 eV above the valence-band top and 3.38 eV below the conduction-band bottom. (+3/−1) lies 1.24 eV above the valence-band top and 2.94 eV below the conduction-band bottom. It takes more than one electron at once (negative U), and there the charge +2 lies 0.35 eV higher, +1 lies 0.16 eV higher and 0 lies 0.47 eV higher. (−1/−2) lies 1.59 eV above the valence-band top and 2.58 eV below the conduction-band bottom.", "Counting from the valence-band top, the study from r²SCAN's energies, in the same gap, has (+4/+3) at 0.64 eV; (+3/+2) at 1.05 eV; (+2/0) at 1.12 eV; (0/−1) unsettled at 1.27 eV; (−1/−2) at 1.64 eV. That study's energy at a charge of −1 isn't plain r²SCAN's, whose self-interaction tends to spread a carrier. The trapped hole's energy is taken from its orbital, as calculated in the same structure without that carrier.", "At a charge of −2, it has 4 O at 2.08 Å, where V had 4 O at 1.72 Å. At a charge of −1, with one unpaired electron and 61% of the atoms' spin on one O, it has 4 O at 2.07 to 2.16 Å, where V had 4 O at 1.72 Å. At a charge of +3, with one unpaired electron and 69% of the atoms' spin on three O, it has 4 O at 2.07 to 2.26 Å, where V had 4 O at 1.72 Å, and two O have formed a bond of 1.49 Å. At a charge of +4, with two unpaired electrons and 81% of the atoms' spin on four O, it has 8 O at 2.14 to 2.55 Å, where V had 4 O at 1.72 Å, and two O have formed a bond of 1.49 Å.", "At a charge of +3, HSE06 leaves a force of 1.3 eV/Å, net of any in the perfect cell, on an atom, so that state might gain up to some tenths of an eV by relaxing. With self-interaction taken out, the study in r²SCAN traps a hole 1.64 eV from the valence-band top, at a charge of −1. Methods can differ by half an eV or more on such a carrier, even on one structure.", "In r²SCAN another spin lay about as low at a charge of +2. The hybrid wasn't run with that spin, so such a charge may be more stable than it seems here.", "The remaining notes are on the crystal's structure and ground state.", "The crystal's relaxation began in space group C2/c with 12 atoms in the primitive cell, and ended within 0.03 Å of the higher symmetry of space group I4_1/a.", "The crystal lies 21 meV per atom above another structure of this formula, a measured one (COD 9013518) in space group I4_1/amd."]}, "run_times": {"this_property": ["Our DFT code, r²SCAN single point (12 atoms, 75 k-points): 6 s on 4 vCPUs (AMD EPYC).", "Our DFT code, HSE06 single point with band energies (12 atoms, 75 k-points, bands at 2 k-points): 39 s on 16 vCPUs (AMD EPYC).", "Our DFT code, r²SCAN single point with band energies (12 atoms, 128 k-points, bands at 4 k-points): 9 s on 4 vCPUs (AMD EPYC).", "Our DFT code, r²SCAN DFPT Γ-point phonons, permittivity and Born charges with their ground state (12 atoms, 128 k-points, further k-points of its own for the field's response): 24 s on 16 vCPUs (AMD EPYC).", "pydefect, finite-size charge corrections, 40 runs: 2 to 4 s each on 4 vCPUs, summing to 1.7 min.", "Its runs, timed or not, include those on the perfect crystal, and the semilocal search for the defect's structures."]}}